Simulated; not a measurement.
{"formula": "Mg2.625Sn0.375N2", "space_group": "Ia-3", "property": "random alloy", "of": {"alloy": "(Mg1-xSnx)3N2", "x": 0.125}, "method": {"name": "r²SCAN on a special quasirandom cell of 120 atoms, at 0 K and without the entropy of mixing; the gap is HSE06's without spin–orbit coupling, self-consistent on one k-point, plus what a dense mesh adds in the end members, and with degenerate band edges averaged", "program": "The DFT code, and icet 4.0 for the arrangement", "known_error": "In our tests on 27 semiconductors to which it gave under 1 eV, HSE06 missed the measured gap by 0.2 eV on average."}, "notes": ["The distances are means over each shared site's 4 nearest atoms.", "The formation energy is relative to hcp Mg, grey Sn and N₂ molecules.", "Coordinates of k are in the reciprocal axes of the conventional cell."], "structure": {"cell": {"a": 10.136}, "sites": [[{"Mg": 0.875, "Sn": 0.125}, "48e", 0.0921, 0.1376, 0.6345], ["N", "8a", 0, 0, 0], ["N", "24d", 0.2911, 0, 0.25]], "relaxed_in": "r²SCAN", "starting_structure": "one between the relaxed Mg3N2 and Sn3N2, both begun in the structure of Mg3N2, which is a calculated one from the Materials Project"}, "values": {"band_gap_eV": 0.93, "band_gap_with_spin_orbit_eV": 0.93, "gap_type": null, "bowing_at_this_x_eV": null, "end_members_gaps_in_this_structure_eV": {"Mg3N2": 2.75}, "mixing_energy_meV_per_atom": 66.8, "interaction_parameter_eV_per_shared_site": 1.018, "formation_energy_eV_per_atom": -0.669, "density_g_per_cm3": 3.48, "volume_Å3_per_atom": 13.01, "volume_above_vegards_law_percent": 0.3, "mean_nearest_neighbour_distances_Å": {"Mg–N": 2.17, "Sn–N": 2.37}}, "ground_state": {"method": "r²SCAN", "program": "dft", "energy_above_hull_meV_per_atom": 155}, "notes_on_the_results": {"notes": ["The valence top has only 28% of its weight near k = (0.27, 0.27, 0) and the conduction bottom has only 48% of its weight at Γ. So the gap is neither direct nor indirect, and may be that of an impurity level within Mg3N2's gap.", "The bowing has no value, since the end members' structures differ too much.", "Sn3N2 keeps this space group, but differs much from Mg3N2 in its atoms' places or its cell's shape, and the mixing energy and Vegard's law are taken from that form.", "By a learned potential, Sn3N2 would distort in this structure and gain 219 meV per atom. Its energy and volume leave that out, while the alloy's cell was free to distort, so the mixing energy may be too low, and the departure from Vegard's law may be the distortion's.", "Among measured and predicted phases the hull is of Mg3N2 (Ia-3), MgSnN2 (Pna2_1) and Sn, and lies 88 meV per atom below those end members.", "The structure is the supercell's average, in Mg3N2's symmetry, and the atoms lie up to 0.63 Å from its sites. A learned potential took the relaxation's first steps, and DFT finished it."]}, "run_times": {"this_property": ["The learned potential PET-MAD, first guess at the structure, which DFT may not use, 2 runs (40 atoms): 14 s each on 4 vCPUs.", "r²SCAN single point (40 atoms, 3×3×3 k-mesh, spin-polarised): 16 s on 4 vCPUs (Intel Xeon).", "r²SCAN single point (40 atoms, 5×5×5 k-mesh): 24 s on 16 vCPUs (Intel Xeon).", "r²SCAN relaxation (40 atoms, 3×3×3 k-mesh, 5 steps): 5 s on 16 vCPUs (AMD EPYC).", "r²SCAN single point with band energies, 2 runs (40 atoms, 3×3×3 k-mesh): 5 s (bands at 16 k-points) and 9 s (bands at 25 k-points) on 16 vCPUs (AMD EPYC).", "r²SCAN single point, 4 runs (40 atoms): from 7 s (4×4×4 k-mesh, light settings) to 15 s (4×4×4 k-mesh, spin-polarised, light settings) on 16 vCPUs (AMD EPYC), summing to 50 s.", "r²SCAN single point, 3 runs (40 atoms): from 22 s (3×3×3 k-mesh, spin-polarised) to 39 s (24 k-points) on 4 vCPUs (AMD EPYC), summing to 83 s.", "r²SCAN relaxation, 4 runs: from 11 s (40 atoms, 3×3×3 k-mesh, 2 steps) to 1.9 min (120 atoms, 2×2×2 k-mesh, 9 steps) on 16 vCPUs (AMD EPYC), summing to 2.9 min.", "r²SCAN single point with band energies, 4 runs: from 19 s (40 atoms, 4×4×4 k-mesh, bands at 23 k-points) to 2.2 min (120 atoms, 1 k-point, bands at 20 k-points) on 16 vCPUs (AMD EPYC), summing to 3.8 min.", "r²SCAN single point with band energies (40 atoms, 3 k-points, bands at 4 k-points): 16 s on 4 vCPUs (AMD EPYC).", "The learned potential PET-MAD, relaxations of the shaken end members, with the choice of their supercell (120 atoms): 4.1 min on 4 vCPUs (AMD EPYC).", "HSE06 single point with band energies, 2 runs (40 atoms, bands at 4 k-points): 42 s (3×3×3 k-mesh) and 53 s (3 k-points) on 16 vCPUs (AMD EPYC).", "HSE06 single point with band energies (40 atoms, 3×3×3 k-mesh, bands at 4 k-points): 70 s on 32 vCPUs (AMD EPYC).", "icet and the learned potential PET-MAD, search for a special quasirandom structure, and its relaxation to start DFT from (120 atoms): 2.5 min on 4 vCPUs (AMD EPYC).", "r²SCAN+SOC single point with band energies, 2 runs: 12 s (40 atoms, 3 k-points, bands at 4 k-points) and 87 s (120 atoms, 1 k-point, bands at 2 k-points) on 16 vCPUs (AMD EPYC).", "HSE06 single point with unfolded bands (120 atoms, 1 k-point, bands at 4 k-points): 29 min on 16 vCPUs (AMD EPYC).", "Together these used 12 vCPU-hours.", "Its runs, timed or not, include those on its pure end members."]}}